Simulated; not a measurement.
{"formula": "Zr3NiRhIrAl3", "space_group": "P-6", "property": "plasma frequency and Fermi velocity", "method": {"name": "r²SCAN", "program": "The DFT code and BoltzTraP2 26.3.1", "known_error": "In our tests on 28 metals, its plasma frequencies missed the measured ones by 13% in the median and were mostly too high, most of all in the magnets Fe and FeSn, at 1.7 and 2.6 times the measured."}, "notes": ["BoltzTraP2 interpolated the bands from 180 irreducible k-points. The sums over the Fermi surface are at 300 K, without spin–orbit coupling. The plasma frequency is Drude's, unscreened. All electrons are taken to have one mean free path λ, which isn't calculated. Correlations that make electrons heavier are left out."], "structure": {"cell": {"a": 7.099, "c": 3.458}, "sites": [["Zr", "3j", 0.4053, 0.0001, 0], ["Ni", "1a", 0, 0, 0], ["Rh", "1d", "1/3", "2/3", 0.5], ["Ir", "1f", "2/3", "1/3", 0.5], ["Al", "3k", -0.0001, 0.7544, 0.5]], "relaxed_in": "r²SCAN", "starting_structure": "a calculated one from the Open Quantum Materials Database"}, "values": {"plasma_frequency_eV": 3.29, "rms_fermi_velocity_1e5_m_per_s": 3.86, "resistivity_times_mean_free_path_1e-16_ohm_m2": 19.2, "lowest_plasma_frequency_eV": 1.74, "highest_plasma_frequency_eV": 5.14, "resistivity_times_mean_free_path_along_best_axis_1e-16_ohm_m2": 8.23, "resistivity_times_mean_free_path_along_worst_axis_1e-16_ohm_m2": 58.1}, "ground_state": {"method": "r²SCAN", "program": "dft", "energy_above_hull_meV_per_atom": 9, "magnetic_order": "none"}, "notes_on_the_results": {"notes": ["The plasma frequency is 1.74 eV in the ab plane and 5.14 along c, with a root mean square of 3.29. On their own k-mesh, these sums have 0.47 states per eV and atom at the Fermi level.", "The resistivity times λ is 58.1 × 10⁻¹⁶ Ω m² in the ab plane and 8.23 along c, with a harmonic mean of 19.2."]}, "run_times": {"this_property": ["r²SCAN single point with band energies (9 atoms, 396 k-points, bands at 72 k-points): 21 s on 4 vCPUs (AMD EPYC).", "r²SCAN single point with band energies, 2 runs (9 atoms, 396 k-points): 10 s (bands at 180 k-points) and 15 s (bands at 320 k-points) on 16 vCPUs (AMD EPYC).", "BoltzTraP2, band interpolation and Boltzmann transport, 2 runs (9 atoms, 6 bands): 5 s (180 irreducible k-points) and 6 s (72 irreducible k-points) on 4 vCPUs (AMD EPYC).", "Together these used 8.8 vCPU-minutes."]}}